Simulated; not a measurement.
{"formula": "Ba2CoO4", "space_group": "P2_1/c", "property": "band gap", "method": {"name": "HSE06, without phonons or spin–orbit coupling", "program": "dft", "known_error": "In our tests on 44 magnetic insulators of 3d metals, HSE06 missed the measured gap, mostly an edge of absorption, by 0.7 eV on average, and was usually too wide."}, "notes": ["Whether the gap is direct is judged in the zone of the magnetic cell, which is twice as large as the crystal's primitive cell and folds its bands.", "Excitations within a partly filled d shell can absorb light far below this gap.", "The remaining notes are on the crystal's structure and ground state.", "r²SCAN+U can choose the wrong magnetic order, or give one to a crystal that really has none."], "values": {"band_gap_eV": 3.08, "gap_type": "direct", "least_direct_gap_eV": 3.08, "sizes_of_the_largest_moments_within_atomic_spheres_μB": {"Co": 3.04, "O": 0.41}}, "measured": ["Measured: ordered moment 2.69 μB (for Co, at 5 K, by neutron diffraction, on a single crystal).", "Measured: ordered moment 2.69 μB (monoclinic, single crystal, for Co, 5 K, single-crystal neutron diffraction)."], "structure": {"cell": {"a": 5.993, "b": 7.627, "c": 11.764, "beta": 117.89}, "sites": [["Ba", "4e", 0.0395, 0.0039, 0.3085], ["Ba", "4e", 0.3195, 0.1518, 0.0802], ["Co", "4e", 0.3369, 0.7233, 0.0813], ["O", "4e", 0.1382, 0.6729, 0.6379], ["O", "4e", 0.2348, 0.683, 0.4233], ["O", "4e", 0.2964, 0.0076, 0.5754], ["O", "4e", 0.3397, 0.2198, 0.821]], "relaxed_in": "r²SCAN+U (U = 2.3 eV on Co)", "starting_structure": "a calculated one from the Materials Project"}, "ground_state": {"method": "r²SCAN+U", "program": "dft", "energy_above_hull_meV_per_atom": 0, "band_gap_eV": 1.81, "magnetic_order": "antiferromagnetic"}, "run_times": {"this_property": ["HSE06 single point with band energies (56 atoms, 9 k-points, bands at 2 k-points, spin-polarised): 2.1 min on 32 vCPUs (AMD EPYC)."]}}